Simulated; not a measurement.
{"formula": "Sr2TeSe", "space_group": "R-3m", "property": "relaxed structure and formation energy", "method": {"name": "r²SCAN+rVV10", "program": "dft", "known_error": "On compounds with a large volume per atom in our tests, it missed measured formation enthalpies by 0.06 eV per atom and volumes by 1.7% on average. Its competing phases and elements may have used any of our builds. Put on one zero, their energies agreed within 0.13 meV per atom in nine of ten, but about one magnetic run in fifty ended in another state."}, "notes": ["A learned potential took the relaxation's first steps, and DFT finished it. No distortion of lower symmetry was looked for, except any that an order of spins or orbitals brings, so the crystal may be unstable against one.", "The values with spin–orbit coupling rest on a further run, with no atom moved. All the others leave it out.", "The hull is built from a list of measured and predicted phases of these elements, in the same method. Most of those were relaxed by a learned potential and then loosely by DFT, which in a few left the potential's cell as it was.", "The formation energy is relative to fcc Sr (ferromagnetic in r²SCAN+rVV10, unlike the real metal; the moments lower that metal by about 8 meV per Sr atom), trigonal Te and trigonal Se.", "Our list of phases has no other structure of this formula, so none was compared.", "The gap in r²SCAN+rVV10 is typically 20 to 30% too narrow, by our tests.", "With spin–orbit coupling a gap in r²SCAN+rVV10 is usually too narrow, so it needn't be nearer the real one than the gap without."], "values": {"formation_energy_eV_per_atom": -2.197, "energy_above_hull_meV_per_atom": 17, "cohesive_energy_eV_per_atom": 4.47, "band_gap_eV": 2.12, "gap_is_direct": false, "least_direct_gap_eV": 2.77, "density_g_per_cm3": 4.72, "volume_Å3_per_atom": 33.6, "magnetic_order": "none", "formation_energy_with_spin_orbit_eV_per_atom": -2.192, "band_gap_with_spin_orbit_eV": 1.88, "least_direct_gap_with_spin_orbit_eV": 2.64, "dimensions_of_bonding": 3, "is_polar": false, "nearest_neighbours_Å": {"Sr–Se": 3.16, "Sr–Te": 3.29}, "neighbours": {"Sr": "3 Se at 3.16 Å and 3 Te at 3.29 Å [SrSe₃Te₃ octahedron]", "Te": "6 Sr at 3.29 Å", "Se": "6 Sr at 3.16 Å"}, "lowest_mixture_of_other_formulas": [{"formula": "SrSe", "space_group": "Fm-3m", "share_of_atoms": 0.5, "formation_energy_eV_per_atom": -2.388, "structure_is_from": "the Materials Project"}, {"formula": "SrTe", "space_group": "Fm-3m", "share_of_atoms": 0.5, "formation_energy_eV_per_atom": -2.04, "structure_is_from": "the Materials Project"}], "energy_above_that_mixture_meV_per_atom": 17}, "structure": {"cell": {"a": 4.557, "c": 22.413}, "sites": [["Sr", "6c", 0, 0, 0.2449], ["Te", "3a", 0, 0, 0], ["Se", "3b", 0, 0, 0.5]], "relaxed_in": "r²SCAN+rVV10", "before_relaxation": {"source": "a calculated one from the Alexandria database", "space_group": "R-3m", "cell": {"a": 4.595, "c": 22.613}, "sites": [["Sr", "6c", 0, 0, 0.245], ["Te", "3a", 0, 0, 0], ["Se", "3b", 0, 0, 0.5]]}}, "notes_on_the_results": {"notes": ["Through its 3 Te and 3 Se, Sr shares edges with 12 Sr, and corners with 6 Sr (Sr–Se/Te–Sr 180°).", "The relaxed crystal is itself among the listed phases, one from Alexandria.", "No moments survive from a start with parallel spins.", "The band gap is indirect, from Γ to the zone-boundary point k = (0, 0.5, 1). The least direct gap lies at the zone-boundary point k = (0, 0.5, 1). Here k is in the reciprocal axes of the conventional cell."]}, "run_times": {"relaxation_and_ground_state": ["The learned potential PET-MAD, first guess at the structure, which DFT may not use (4 atoms): 14 s on 4 vCPUs (AMD EPYC).", "r²SCAN+rVV10 single point, 3 runs (4 atoms): from 6 s (256 k-points) to 7 s (64 k-points, spin-polarised) on 4 vCPUs (AMD EPYC), summing to 19 s.", "r²SCAN+rVV10 relaxation (4 atoms, 64 k-points, 5 steps): 8 s on 4 vCPUs (AMD EPYC).", "r²SCAN+rVV10 single point with band energies, 2 runs (4 atoms, 64 k-points): 7 s (bands at 68 k-points) and 7 s (bands at 8 k-points) on 4 vCPUs (AMD EPYC).", "r²SCAN+rVV10+SOC single point with band energies (4 atoms, 49 k-points, bands at 10 k-points): 10 s on 4 vCPUs (AMD EPYC).", "r²SCAN+rVV10+SOC single point with band energies (4 atoms, 49 k-points, with a search for the band edges over many further k-points): 6 s on 16 vCPUs (AMD EPYC).", "Together these used 5.9 vCPU-minutes."]}}